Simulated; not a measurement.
{"formula": "HfTiAs2", "space_group": "P-3m1", "property": "relaxed structure and formation energy", "method": {"name": "r²SCAN", "program": "dft", "known_error": "On compounds other than oxides and halides in our tests, it missed measured formation enthalpies by 0.06 eV per atom and volumes by 1.6% on average. Its competing phases and elements may have used any of our builds. Put on one zero, their energies agreed within 0.13 meV per atom in nine of ten, but about one magnetic run in fifty ended in another state."}, "notes": ["A learned potential took the relaxation's first steps, and DFT finished it. No distortion of lower symmetry was looked for, except any that an order of spins or orbitals brings, so the crystal may be unstable against one.", "The values with spin–orbit coupling rest on a further run, with no atom moved. All the others leave it out.", "The hull is built from a list of measured and predicted phases of these elements, in the same method. Most of those were relaxed by a learned potential and then loosely by DFT, which in a few left the potential's cell as it was.", "In our tests the cohesive energies of 22 transition metals missed by 0.4 eV per atom on average, and a compound carries its elements' errors in proportion.", "The states at the Fermi level are averaged over about 0.1 eV.", "A label such as As1 counts that element's sites, in the structure's order.", "The formation energy is relative to hcp Hf, ω-Ti (lower in r²SCAN than its usual form) and black As (not its usual form)."], "structure": {"cell": {"a": 3.723, "c": 12.367}, "sites": [["Hf", "2d", "1/3", "2/3", 0.1247], ["Ti", "2d", "1/3", "2/3", 0.3897], ["As", "1a", 0, 0, 0], ["As", "1b", 0, 0, 0.5], ["As", "2d", "1/3", "2/3", 0.7386]], "relaxed_in": "r²SCAN", "before_relaxation": {"source": "a calculated one from the Open Quantum Materials Database", "space_group": "P-3m1", "cell": {"a": 3.725, "c": 12.423}, "sites": [["Hf", "2d", "1/3", "2/3", 0.1251], ["Ti", "2d", "1/3", "2/3", 0.3905], ["As", "1a", 0, 0, 0], ["As", "1b", 0, 0, 0.5], ["As", "2d", "1/3", "2/3", 0.7372]]}}, "values": {"formation_energy_eV_per_atom": -1.102, "energy_above_hull_meV_per_atom": 4, "cohesive_energy_eV_per_atom": 5.3, "band_gap_eV": 0.0, "states_at_fermi_level_per_eV_per_atom": 0.38, "unenhanced_sommerfeld_coefficient_mJ_per_K2_per_mol_of_atoms": 0.89, "density_g_per_cm3": 8.42, "volume_Å3_per_atom": 18.56, "magnetic_order": "none", "formation_energy_with_spin_orbit_eV_per_atom": -1.102, "band_gap_with_spin_orbit_eV": 0.0, "states_at_fermi_level_with_spin_orbit_per_eV_per_atom": 0.37, "dimensions_of_bonding": 3, "is_polar": false, "nearest_neighbours_Å": {"Ti–As": 2.55, "Hf–As": 2.65}, "neighbours": {"Hf": "6 As (3 at 2.65 and 3 at 2.74 Å), 1 Ti at 3.28 Å and 9 Hf (6 at 3.72 and 3 at 3.76 Å) [HfAs₆ octahedron, angles 86 to 92°]", "Ti": "6 As (3 at 2.55 and 3 at 2.67 Å), 1 Hf at 3.28 Å and 3 Ti at 3.47 Å [TiAs₆ octahedron]", "As1": "6 Hf at 2.65 Å", "As2": "6 Ti at 2.55 Å", "As3": "3 Ti at 2.67 Å and 3 Hf at 2.74 Å"}, "lowest_mixture_of_other_formulas": [{"formula": "HfAs", "space_group": "P6_3/mmc", "share_of_atoms": 0.5, "formation_energy_eV_per_atom": -1.151, "structure_is_from": "the Materials Project"}, {"formula": "TiAs", "space_group": "P6_3/mmc", "share_of_atoms": 0.5, "formation_energy_eV_per_atom": -1.06, "structure_is_from": "the Materials Project"}], "energy_above_that_mixture_meV_per_atom": 4}, "notes_on_the_results": {"notes": ["Through its 6 As, Hf shares a face with 1 Ti, edges with 9 Hf, and corners with 3 Hf (Hf–As–Hf 180°) and 6 Ti. Through its 6 As, Ti shares a face with 1 Hf, edges with 9 Ti, and corners with 6 Hf and 3 Ti (Ti–As–Ti 180°).", "Another structure of this formula, one from OQMD in space group P6_3mc, lies 5 meV per atom below the crystal, which counts as a tie, and has nearly the same volume.", "No lower state came from starting with parallel or opposed spins."]}, "run_times": {"relaxation_and_ground_state": ["The learned potential PET-MAD, first guess at the structure, which DFT may not use (8 atoms): 17 s on 4 vCPUs (AMD EPYC).", "r²SCAN single point, 9 runs (8 atoms): from 7 s (225 k-points, light settings) to 15 s (676 k-points) on 4 vCPUs (AMD EPYC), summing to 97 s.", "r²SCAN single point, 3 runs (16 atoms, spin-polarised, light settings): from 12 s (144 k-points) to 21 s (150 k-points) on 16 vCPUs (AMD EPYC), summing to 48 s.", "r²SCAN relaxation (8 atoms, 300 k-points, 5 steps): 7 s on 16 vCPUs (AMD EPYC).", "r²SCAN single point with band energies (8 atoms, 432 k-points, bands at 184 k-points): 11 s on 16 vCPUs (AMD EPYC).", "r²SCAN single point with density of states (8 atoms, 144 k-points, 1,152-point k-mesh for the density of states): 14 s on 4 vCPUs (AMD EPYC).", "r²SCAN+SOC single point with density of states (8 atoms, 144 k-points, 1,152-point k-mesh for the density of states): 18 s on 16 vCPUs (AMD EPYC).", "Together these used 31 vCPU-minutes."]}}